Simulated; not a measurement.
{"formula": "Cr2AgAu9", "space_group": "P4/mmm", "property": "magnetic ground state among collinear orders", "method": {"name": "r²SCAN", "program": "dft", "known_error": "On metals of V to Ni other than oxides and halides in our tests, it told rightly whether a magnet has a net moment or is an antiferromagnet in 82 of 96, made strong magnets' net moments 14% too large on average, and gave moments to 13 of 22 that have no magnetic order. Its competing phases and elements may have used any of our builds. Put on one zero, their energies agreed within 0.13 meV per atom in nine of ten, but about one magnetic run in fifty ended in another state."}, "notes": ["The moments are spins alone, and a site's is that within a sphere whose radius is about 0.4 of its atom's shortest bond.", "A label such as Au1 counts that element's sites, in the structure's order.", "The values with spin–orbit coupling rest on a further run, with no atom moved and the spins started along c. All the others leave it out.", "Moments that are too large can reverse the polarisation's sign, as they do in iron.", "r²SCAN puts the magnetic metals Cr, Fe and Co too low in energy beside many of their compounds, so one that has been made can seem unstable, most of all where that element is among its competing phases.", "In our tests r²SCAN made most magnetic metals' net moments too large, a few by over half. A weak moment can be several times too large, and even a large one may not be real."], "caution": "Some of these results are doubtful; see the notes after them.", "structure": {"cell": {"a": 4.1, "c": 12.266}, "sites": [["Cr", "2g", 0, 0, 0.3336], ["Ag", "1a", 0, 0, 0], ["Au", "1c", 0.5, 0.5, 0], ["Au", "2e", 0, 0.5, 0.5], ["Au", "2h", 0.5, 0.5, 0.3345], ["Au", "4i", 0, 0.5, 0.1699]], "relaxed_in": "r²SCAN", "starting_structure": "a calculated one from the Alexandria database"}, "values": {"magnetic_order": "ferromagnetic", "kind_of_order_is_decided_in_this_method": true, "net_moment_μB_per_formula_unit": 9.07, "magnetisation_T": 0.51, "site_moments_μB": {"Cr": 3.89, "Au1": 0.04, "Au2": 0.11, "Au3": 0.09, "Au4": 0.06}, "spin_polarisation_at_fermi_level_percent": -24, "with_spin_orbit": {"sizes_of_spin_moments_μB": {"Cr": 3.87}, "net_spin_moment_μB_per_formula_unit": 9.1}, "without_it_on_the_same_k_points": {"sizes_of_spin_moments_μB": {"Cr": 3.89}, "net_spin_moment_μB_per_formula_unit": 9.13}, "list_of_orders": [{"order": "parallel spins", "energy_meV_per_magnetic_atom": 0}, {"order": "spins opposed in none of the Cr–Cr pairs at 4.08 Å, none at 4.10 Å and all at 8.18 Å", "energy_meV_per_magnetic_atom": 31}, {"order": "spins opposed in all of the Cr–Cr pairs at 4.08 Å, all at 4.10 Å and all at 8.18 Å", "energy_meV_per_magnetic_atom": 33}, {"order": "spins opposed in all of the Cr–Cr pairs at 4.08 Å, all at 4.10 Å and none at 8.18 Å", "energy_meV_per_magnetic_atom": 48}]}, "ground_state": {"method": "r²SCAN", "program": "dft", "energy_above_hull_meV_per_atom": 18}, "notes_on_the_results": {"notes": ["By their coarse meshes of k-points, the list's energies can be several meV off.", "The polarisation is averaged over about 0.1 eV, and is negative since it favours the minority spin.", "This is the lowest state found from 13 collinear starts. The list's distances and energies, per Cr, are from rougher runs with fewer k-points, on the structure relaxed from parallel spins. With the two compared states relaxed and with the full k-points, the best other state lies 26 meV per Cr higher. The list leaves out further states, from +50 up."]}}